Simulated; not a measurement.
{"formula": "SrO", "space_group": "Fm-3m", "property": "relaxed structure and ground state", "method": {"name": "r²SCANh", "program": "dft", "in_general": "The crystal is relaxed with density functional theory in a plane-wave PAW code, using r²SCANh, a hybrid of r²SCAN with a tenth of exact exchange, with spin. DFT starts from a learned potential's guess (PET-MAD or PET-OMat) where that lies near the starting structure, and from the starting structure too where the guess goes far. A few collinear magnetic orders are tried wherever a moment survives, and the relaxation keeps the starting symmetry unless such an order lowers it. All this is at 0 K, for perfectly ordered crystals, without zero-point energy, spin–orbit coupling, a Hubbard U or long-range dispersion forces. Here r²SCAN relaxes each crystal first and searches its magnetic orders. r²SCANh then relaxes it again on a coarser k-mesh, and its energy is corrected to the usual mesh by the change that r²SCAN shows between the two. That leaves an error of about 2 meV per atom in an insulator, and up to 20 in a metal. Where both functionals give a crystal no moments and a gap of over 0.15 eV, and r²SCAN shows that the coarser mesh displaces its structure, that is corrected in the same way."}, "structure": {"cell": {"a": 5.151}, "sites": [["Sr", "4a", 0, 0, 0], ["O", "4b", 0.5, 0.5, 0.5]], "relaxed_in": "r²SCANh", "starting_structure": "a measured one from the Crystallography Open Database", "before_relaxation": {"space_group": "Fm-3m", "cell": {"a": 5.143}, "sites": [["Sr", "4a", 0, 0, 0], ["O", "4b", 0.5, 0.5, 0.5]]}}, "values": {"volume_Å3_per_atom": 17.08, "density_g_per_cm3": 5.04, "formation_energy_eV_per_atom": -2.969, "band_gap_eV": 4.61, "least_direct_gap_eV": 4.69, "magnetic_order": "none"}, "measured": ["Measured at 298 K: a = 5.161 Å (Verbraeken et al., Journal of Materials Chemistry, 2009; COD 7200689). The relaxed volume is 0.6% smaller.", "The calculation began from the structure of COD 7102430 (Hayward, Chemical Communications, 2004, doi:10.1039/b312792c)."], "notes_on_the_results": {"notes": ["Relaxed SrO: space group Fm-3m, 2 atoms in the primitive cell, 17.08 Å³ per atom, 5.04 g/cm³", "Neighbours: Sr has 6 O at 2.58 Å [SrO₆ octahedron]. O has 6 Sr at 2.58 Å. The shortest Sr–Sr distance is 3.64 Å.", "Formation energy: −2.969 eV per atom, from fcc Sr (space group Fm-3m, ferromagnetic in the lowest state that our search found in r²SCANh, unlike the real metal; the moments lower it by about 15 meV per atom) and O₂ molecules.", "Magnetism: no moments.", "r²SCAN had relaxed the crystal to 17.17 Å³ per atom.", "Band gap (r²SCANh): 4.61 eV, indirect, from Γ to X. The least direct gap is 4.69 eV, at X. On this structure r²SCAN's gap is 3.80 eV, and its least direct gap is 3.87 eV."]}, "run_times": {"this_calculation": ["r²SCAN single point, 4 runs (2 atoms): from 1 s (10×10×10 k-mesh) to 2 s (7×7×7 k-mesh, spin-polarised) on 4 vCPUs (Intel Xeon), summing to 5 s.", "r²SCAN relaxation (2 atoms, 7×7×7 k-mesh, 4 steps): 2 s on 4 vCPUs (Intel Xeon).", "r²SCANh relaxation (2 atoms, 5×5×5 k-mesh, 4 steps): 11 s on 16 vCPUs (Intel Xeon).", "r²SCAN single point with band energies, 3 runs (2 atoms, 7×7×7 k-mesh): from 1 s (bands at 68 k-points) to 1 s (bands at 6 k-points) on 4 vCPUs (Intel Xeon), summing to 3 s.", "r²SCANh single point with band energies (2 atoms, 5×5×5 k-mesh, bands at 2 k-points): 3 s on 16 vCPUs (Intel Xeon).", "Together these used 4.4 vCPU-minutes."]}}